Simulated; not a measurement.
{"formula": "CaScMg", "space_group": "P4/nmm", "property": "relaxed structure and formation energy", "method": {"name": "r²SCAN", "program": "dft", "known_error": "On alloys and other crystals with few anions or none in our tests, it missed measured formation enthalpies by 0.05 eV per atom and volumes by 1.5% on average. Its competing phases and elements may have used any of our builds. Put on one zero, their energies agreed within 0.13 meV per atom in nine of ten, but about one magnetic run in fifty ended in another state."}, "notes": ["A learned potential took the relaxation's first steps, and DFT finished it. No distortion of lower symmetry was looked for, except any that an order of spins or orbitals brings, so the crystal may be unstable against one.", "The hull is built from a list of measured and predicted phases of these elements, in the same method. Most of those were relaxed by a learned potential and then loosely by DFT, which in a few left the potential's cell as it was.", "In our tests the cohesive energies of 22 transition metals missed by 0.4 eV per atom on average, and a compound carries its elements' errors in proportion.", "The states at the Fermi level are averaged over about 0.1 eV.", "The formation energy is relative to fcc Ca, hcp Sc (ferromagnetic in r²SCAN, unlike the real metal; the moments lower that metal by about 40 meV per Sc atom) and hcp Mg.", "Our list of phases has no other structure of this formula, so none was compared.", "r²SCAN can give a metal moments that are too large, or that the real one lacks, and can choose the wrong order."], "structure": {"origin_choice": 2, "cell": {"a": 3.744, "c": 12.581}, "sites": [["Ca", "2c", 0.25, 0.25, 0.1213], ["Sc", "2c", 0.25, 0.25, 0.428], ["Mg", "2c", 0.25, 0.25, 0.7037]], "relaxed_in": "r²SCAN", "before_relaxation": {"source": "a calculated one from the Alexandria database", "space_group": "P4/nmm", "origin_choice": 2, "cell": {"a": 3.697, "c": 12.707}, "sites": [["Ca", "2c", 0.25, 0.25, 0.1167], ["Sc", "2c", 0.25, 0.25, 0.4276], ["Mg", "2c", 0.25, 0.25, 0.708]]}}, "values": {"formation_energy_eV_per_atom": -0.016, "energy_above_hull_meV_per_atom": 49, "cohesive_energy_eV_per_atom": 2.62, "band_gap_eV": 0.0, "states_at_fermi_level_per_eV_per_atom": 0.59, "unenhanced_sommerfeld_coefficient_mJ_per_K2_per_mol_of_atoms": 1.4, "density_g_per_cm3": 2.06, "volume_Å3_per_atom": 29.39, "magnetic_order": "antiferromagnetic", "kind_of_order_is_decided_in_this_method": true, "net_moment_μB_per_formula_unit": 0.0, "dimensions_of_bonding": 3, "is_polar": false, "nearest_neighbours_Å": {"Sc–Mg": 3.12, "Ca–Mg": 3.44}, "neighbours": {"Ca": "4 Mg at 3.44 Å, 8 Ca (4 at 3.74 and 4 at 4.04 Å) and 1 Sc at 3.86 Å", "Sc": "5 Mg (4 at 3.12 and 1 at 3.47 Å), 4 Sc at 3.21 Å and 1 Ca at 3.86 Å [4 more Sc at 3.74 Å]", "Mg": "5 Sc (4 at 3.12 and 1 at 3.47 Å) and 4 Ca at 3.44 Å"}, "shortest_distances_of_other_pairs_Å": {"Mg–Mg": 3.74}, "lowest_mixture_of_other_formulas": [{"formula": "CaMg2", "space_group": "P6_3/mmc", "share_of_atoms": 0.5, "formation_energy_eV_per_atom": -0.131, "structure_is_from": "the Materials Project"}, {"formula": "Sc", "share_of_atoms": 0.333}, {"formula": "Ca", "share_of_atoms": 0.167}], "energy_above_that_mixture_meV_per_atom": 49}, "run_times": {"relaxation_and_ground_state": ["The learned potential PET-MAD, first guess at the structure, which DFT may not use (6 atoms): 13 s on 4 vCPUs (AMD EPYC).", "r²SCAN single point, 6 runs: from 9 s (6 atoms, 256 k-points, light settings) to 25 s (12 atoms, 128 k-points, spin-polarised, light settings) on 4 vCPUs (AMD EPYC), summing to 98 s.", "r²SCAN single point, 2 runs (12 atoms, 128 k-points, spin-polarised, light settings): 8 to 16 s each on 16 vCPUs (AMD EPYC).", "r²SCAN relaxation, 3 runs (spin-polarised): from 14 s (6 atoms, 196 k-points, 6 steps) to 33 s (12 atoms, 242 k-points, 5 steps) on 16 vCPUs (AMD EPYC), summing to 72 s.", "r²SCAN single point with band energies (12 atoms, 242 k-points, bands at 96 k-points, spin-polarised): 38 s on 16 vCPUs (AMD EPYC).", "Together these used 43 vCPU-minutes."]}}